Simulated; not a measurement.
{"formula": "TiP2", "space_group": "Pnma", "property": "Seebeck coefficient against doping and temperature", "of": {"carriers": "holes"}, "method": {"name": "Boltzmann equation at a constant relaxation time, on r²SCAN's bands with spin–orbit coupling", "program": "The DFT code and BoltzTraP2 26.3.1", "known_error": "In our tests on six undoped semimetals at 300 K, it had the wrong sign in four, and missed the measured coefficients by 9 to 177 μV/K. In later tests with the DFT code on ScAs and WSi₂, whose bands overlap by over 1 eV, it had the right signs, and missed their small coefficients by up to 7 μV/K. Our only test on a doped crystal whose bands overlap by over 0.1 eV in r²SCAN was Cu₃SbSe₄, which is really a semiconductor, and there it missed measured coefficients by up to 340 μV/K. Our checks add no k-points between the lines that a note describes, so a value can occasionally be off by several times what they show, above all where many bands cross near an edge, as in a supercell."}, "notes": ["Each mass is that of one parabolic band with as many holes and the same conductivity or Seebeck coefficient. Those are of the holes alone, and count the undoped crystal's own among them.", "The values without an axis are for grains of all orientations side by side.", "While one sign of carrier conducts, the coefficient depends on how the relaxation time changes with energy, and not on its length. The second set of values has scattering in proportion to the density of states, which in doped crystals missed measurements by more, nearly always falling short, and sometimes had the wrong sign. Among undoped semimetals it had the measured sign in CoSi, NbP, NbAs, TaAs and ScAs, but on r²SCAN's bands not in Fe₂VAl.", "Doping only moves the Fermi level in the static crystal's bands, which is crude at 10²¹ per cm³. Phonon drag and polarons are left out, and whether the crystal can be so doped or so heated isn't calculated."], "caution": "Some of these results are doubtful; see the notes after them.", "values": {"net_doping_per_cm3": [1e+18, 1e+19, 1e+20, 1e+21], "seebeck_coefficient_microvolt_per_K": {"300 K": [-5, -5, -4, -4], "600 K": [-21, -21, -19, -8], "900 K": [-27, -27, -26, -11]}, "seebeck_coefficient_with_scattering_by_density_of_states_microvolt_per_K": {"300 K": [32, 32, 31, 4], "600 K": [22, 22, 22, 10], "900 K": [16, 16, 16, 13]}, "seebeck_coefficient_by_axis_microvolt_per_K": {"a": {"300 K": [-16, -16, -14, -13], "600 K": [-37, -37, -36, -26], "900 K": [-47, -47, -46, -33]}, "b": {"300 K": [null, null, 12, 5], "600 K": [-2, -2, 0, 11], "900 K": [-4, -4, -2, 13]}, "c": {"300 K": [-15, -15, -15, null], "600 K": [-29, -29, -29, null], "900 K": [-40, -40, -39, -30]}}, "conductivity_over_relaxation_time_1e18_per_ohm_m_s": {"300 K": [99, 99, 99, 97], "600 K": [110, 100, 100, 98], "900 K": [110, 110, 110, 100]}, "conductivity_over_relaxation_time_by_axis_1e18_per_ohm_m_s": {"a": {"300 K": [120, 120, 120, 100], "600 K": [120, 120, 120, 110], "900 K": [130, 130, 130, 110]}, "b": {"300 K": [null, null, 120, 140], "600 K": [130, 130, 130, 140], "900 K": [140, 140, 140, 150]}, "c": {"300 K": [59, 59, 58, 50], "600 K": [59, 59, 58, 51], "900 K": [61, 60, 60, 54]}}, "undoped_seebeck_coefficient_microvolt_per_K": {"300 K": -5, "600 K": -21, "900 K": -27}, "undoped_seebeck_coefficient_with_scattering_by_density_of_states_microvolt_per_K": {"300 K": 32, "600 K": 22, "900 K": 16}, "undoped_seebeck_coefficient_by_axis_microvolt_per_K": {"a": {"300 K": -16, "600 K": -37, "900 K": -47}, "b": {"300 K": null, "600 K": -2, "900 K": -4}, "c": {"300 K": -15, "600 K": -29, "900 K": -40}}, "undoped_conductivity_over_relaxation_time_1e18_per_ohm_m_s": {"300 K": 99, "600 K": 110, "900 K": 110}, "undoped_conductivity_over_relaxation_time_by_axis_1e18_per_ohm_m_s": {"a": {"300 K": 120, "600 K": 120, "900 K": 130}, "b": {"300 K": null, "600 K": 130, "900 K": 140}, "c": {"300 K": 59, "600 K": 59, "900 K": 61}}, "undoped_carriers_of_each_sign_per_cm3": {"300 K": 9e+20, "600 K": 1e+21, "900 K": 1.2e+21}, "fermi_level_below_the_valence_band_top_eV": {"300 K": [0.3, 0.3, 0.31, 0.39], "600 K": [0.31, 0.31, 0.32, 0.39], "900 K": [0.32, 0.33, 0.33, 0.4]}, "conductivity_mass_in_electron_masses": {"300 K": [0.54, 0.54, 0.53, 0.61], "600 K": [0.58, 0.58, 0.59, 0.65], "900 K": [0.64, 0.64, 0.65, 0.71]}, "seebeck_mass_in_electron_masses": {"300 K": [1.6, 1.6, 1.5, 0.62], "600 K": [1.2, 1.2, 1.2, 0.94], "900 K": [1.1, 1.1, 1.1, 1.1]}, "overlap_of_these_bands_eV": 0.59}, "structure": {"cell": {"a": 6.158, "b": 3.351, "c": 8.268}, "sites": [["Ti", "4c", 0.2329, 0.25, 0.166], ["P", "4c", 0.0884, 0.25, 0.8624], ["P", "4c", 0.1208, 0.25, 0.46]], "relaxed_in": "r²SCAN", "starting_structure": "a calculated one from the Materials Project"}, "ground_state": {"method": "r²SCAN", "program": "dft", "energy_above_hull_meV_per_atom": 0, "magnetic_order": "none"}, "notes_on_the_results": {"notes": ["The undoped crystal's own electrons and holes change the coefficient by 10 μV/K or more up to 10²¹ per cm³ at 300 K, up to 10²¹ at 600 K and up to 10²¹ at 900 K, and the second set's often at heavier doping and lower temperature too. Those values, of which some even have their sign reversed, hang on the overlap, and on giving electrons and holes the same relaxation time. r²SCAN can close a real gap.", "The bands have an overlap of 0.59 eV, against an overlap of 0.60 eV without spin–orbit coupling. A narrow gap or an overlap can change much with the method, and these results with it.", "Within 0.3 eV of their top, the valence bands have maxima at a point near k = (0.2, 0, 0.33) (4 valleys), at a point near k = (0.37, 0.04, 0.04) (4 valleys, 0.27 eV lower) and at a point near k = (0.42, 0.01, 0.15) (4 valleys, 0.29 eV lower). Here k is in the reciprocal axes of the conventional cell. Valleys with a barrier of under 15 meV between them count as one. Where two bands cross, the interpolation can make the crossing look like a valley.", "The sums count the calculated bands' states within 1.2 eV of the band edges, with BoltzTraP2's limit on the Fermi function's argument (fd._FD_XMAX) set to 60. For the second set, our script finds the mean squared velocity at each energy in bins of 0.005 meV, on up to eight randomly shifted k-meshes.", "BoltzTraP2 interpolated the bands from 2,214 k-points that symmetry leaves distinct, and misses further points near the edges by about 2 meV. The crystal's lattice planes lie up to 8.3 Å apart, so each k-point near a band edge was put on a line of 12 across the zone, at right angles to those planes. As a check, the sums were repeated with lines of half as many, and with a Fourier series that is smoother from one line to the next, and on a coarser mesh of the interpolated bands, each time with other random shifts. That changes the given tables of Seebeck coefficients and conductivities by 5% or less, with a coefficient's size taken as at least 86 μV/K and at most 500. Any that it changes by over 5%, or doesn't give, is null, as is an axis's coefficient wherever its conductivity is. So is any mass or power factor that rests on one, or itself changes by over 10%, or whose best doping isn't settled.", "If the real crystal has a gap, even HSE06 may leave it too narrow or closed, since the structure was relaxed without one, which can move the bonds that set it.", "The undoped values hang on the overlap, and the coefficient above all on the assumption that electrons and holes have the same relaxation time. At 300, 600 and 900 K the two sets disagree even in its sign, so the bands alone don't settle it.", "No doping that was calculated gives the coefficient the carriers' own sign, so they have no power factor."]}, "run_times": {"this_property": ["r²SCAN+SOC single point with band energies, 10 runs (12 atoms, 320 k-points): from 26 s (bands at 54 k-points) to 3.0 min (bands at 244 k-points) on 16 vCPUs, summing to 11 min.", "BoltzTraP2, band interpolation and Boltzmann transport, 4 runs (12 atoms, 16 bands): from 69 s to 2.9 min (both of those: 2,214 irreducible k-points) on 4 vCPUs (AMD EPYC), summing to 7.5 min.", "BoltzTraP2, band interpolation and search for valleys (12 atoms, 16 bands, 758 irreducible k-points): 20 s on 4 vCPUs (AMD EPYC).", "Together these used 3.4 vCPU-hours."]}}